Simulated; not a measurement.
{"formula": "Er(ClO4)3", "space_group": "P6_3/m", "property": "electric field gradients and quadrupole couplings", "method": {"name": "r²SCAN", "program": "our DFT code", "known_error": "In our tests on 74 crystals, 83 quadrupole couplings of various elements lay typically 10% from the measured ones, and within 25% four times in five, though small ones can be far off."}, "notes": ["The gradients are for atoms at rest. Vzz is the tensor's principal value of largest size. A coupling is the size of eQVzz/h, for the isotope's tabulated quadrupole moment Q (Stone, IAEA, INDC(NDS)-0833, 2021). A site's number counts its element's sites in the structure's order.", "Any hyperfine field from the 4f moments of Er is left out.", "The remaining notes are on the crystal's structure and ground state.", "Er is calculated as trivalent, with its 4f electrons held in the core, so their moment and levels are left out. Its PAW file is pslibrary's, regenerated with an added f projector that was set by agreement with VASP.", "The gap in r²SCAN is usually too narrow, but the 4f levels that are left out, above all Pr's and Tb's, can really lie inside a wide gap, and make the real one narrower still."], "structure": {"cell": {"a": 9.224, "c": 5.555}, "sites": [["Er", "2c", "1/3", "2/3", 0.25], ["Cl", "6h", 0.3895, 0.0952, 0.25], ["O", "6h", 0.0261, 0.4717, 0.25], ["O", "6h", 0.2144, 0.0214, 0.25], ["O", "12i", 0.203, 0.7429, 0.5393]], "relaxed_in": "r²SCAN", "starting_structure": "a measured one from the Crystallography Open Database"}, "values": {"sites": {"Er": {"Vzz_1e21_V_per_m2": null}, "Cl": {"Vzz_1e21_V_per_m2": -3.32, "asymmetry": 0.21, "Vzz_axis": "at right angles to c (towards a neighbouring O)", "isotope": "35Cl", "quadrupole_coupling_size_MHz": 6.57, "highest_NQR_line_MHz": 3.31}, "O1": {"Vzz_1e21_V_per_m2": 20.0, "asymmetry": 0.06, "isotope": "17O", "quadrupole_coupling_size_MHz": 12.4, "highest_NQR_line_MHz": 3.71}, "O2": {"Vzz_1e21_V_per_m2": 18.4, "asymmetry": 0.0, "isotope": "17O", "quadrupole_coupling_size_MHz": 11.4, "highest_NQR_line_MHz": 3.41}, "O3": {"Vzz_1e21_V_per_m2": 20.3, "asymmetry": 0.01, "isotope": "17O", "quadrupole_coupling_size_MHz": 12.6, "highest_NQR_line_MHz": 3.77}}}, "ground_state": {"method": "r²SCAN", "program": "our DFT code", "energy_above_hull_meV_per_atom": 110, "magnetic_order_without_4f_moments": "none"}, "notes_on_the_results": {"notes": ["In 10²¹ V/m², Vzz comes out as −11.6 (asymmetry 0.00) at Er. That isn't given as a value, since the 4f electrons are frozen as a round shell, which leaves out their own gradient.", "By Löwdin's projections, Cl's p orbital along the axis of Vzz holds 0.98 electrons, and the two across it 1.01 each on average. These counts move charge from anions to cations, so they compare only between sites with like neighbours, and to about 0.03 electron. In our tests an imbalance of under 0.2 electron followed the gradient poorly."]}, "run_times": {"this_property": ["Our DFT code, r²SCAN single point with electric field gradients (32 atoms, 112 k-points): 8 s on 16 vCPUs (AMD EPYC).", "Our DFT code, r²SCAN single point (32 atoms, 112 k-points): 16 s on 16 vCPUs (AMD EPYC).", "Together these used 6.4 vCPU-minutes."]}}